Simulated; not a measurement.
{"formula": "Sr2GeSe4", "space_group": "Ama2", "property": "point defect", "of": {"defect": "Se on Ge's site"}, "method": {"name": "r²SCAN+rVV10 supercell at one k-point, searched from several starting structures in PBEsol, corrected for its size, and set against HSE06's band edges", "program": "VASP 6.6.1, with our DFT code for the band edges and the permittivity, and pydefect 0.10.1 for the correction", "known_error": "This sort of defect wasn't checked systematically, but donors' levels deeper than 0.1 eV were 0.4 eV from measured ones on average, and anion vacancies' 0.6 eV; formation energies were 0.5 eV off for Schottky and Frenkel pairs, nearly all in halides, and a like calculation of neutral oxygen vacancies was 0.8 eV off."}, "notes": ["Charges from +2 to −2 were calculated, in a supercell of 56 atoms whose images lie 12.7 Å apart. There, at one mean-value k-point, away from Γ, VASP relaxed 20 defect structures with PBEsol, and then, with r²SCAN+rVV10, the best at each charge that the defect held. A relaxation stops, often at its first step in the second functional, once it is predicted to gain under 4 meV more in the first or 8 meV in the second, and that gain is counted. One that runs out of steps may have up to 50 meV left. The size correction (after Kumagai and Oba) uses a static permittivity of 10.8 to 11.2 by axis.", "The remaining notes are on the crystal's structure and ground state.", "The gap in r²SCAN+rVV10 is typically 20 to 30% too narrow, by our tests."], "values": {"host_band_gap_eV": 2.7, "stable_charges": [2, 1, 0, -1, -2], "transition_levels": [{"charges": "+2/+1", "above_valence_band_eV": 0.83, "below_conduction_band_eV": 1.87}, {"charges": "+1/0", "above_valence_band_eV": 0.91, "below_conduction_band_eV": 1.8}, {"charges": "0/-1", "above_valence_band_eV": 1.82, "below_conduction_band_eV": 0.88}, {"charges": "-1/-2", "above_valence_band_eV": 1.87, "below_conduction_band_eV": 0.83}], "formation_energy_with_fermi_level_at_valence_band_top_eV": {"+2": 0.13, "+1": 0.96, "0": 1.87, "-1": 3.69, "-2": 5.55}, "formation_energy_with_fermi_level_in_mid_gap_eV": 1.87, "growth_for_these_energies": {"favours_the_defect": "most", "chemical_potentials_from_elements_at_0_K_eV": {"Se": -0.11, "Ge": -0.81}, "in_equilibrium_with": ["solid SrSe from the Materials Project", "solid Sr₂GeSe₅ (structure by analogy)"]}, "opposite_growth": {"chemical_potentials_from_elements_at_0_K_eV": {"Se": -0.36, "Ge": -0.31}, "in_equilibrium_with": ["solid SrSe from the Materials Project", "solid Sr₂Ge₂Se₅ from the Materials Project"], "adds_to_formation_energy_eV": 0.75}, "unpaired_electrons": {"+2": 0, "+1": 1, "0": 0, "-1": 1, "-2": 0}, "capture_of_a_carrier": {"charge_before": 1, "captures": "electron", "zero_phonon_line_eV": 1.8, "relaxation_energy_eV": 0.49, "mean_phonon_energy_meV": 16, "huang_rhys_factor": 31.1, "classical_barrier_to_nonradiative_capture_eV": 0.88, "emission_peak_if_radiative_eV": 1.31, "emission_width_at_300_K_eV": 0.38}}, "structure": {"cell": {"a": 10.277, "b": 10.537, "c": 7.426}, "sites": [["Sr", "4a", 0, 0, 0], ["Sr", "4b", 0.25, 0.1921, 0.4456], ["Ge", "4b", 0.25, 0.2749, 0.9635], ["Se", "4b", 0.25, 0.0763, 0.8119], ["Se", "4b", 0.25, 0.4312, 0.7342], ["Se", "8c", 0.0605, 0.2828, 0.1435]], "relaxed_in": "r²SCAN+rVV10", "starting_structure": "a measured one from the Crystallography Open Database"}, "ground_state": {"method": "r²SCAN+rVV10", "program": "our DFT code", "energy_above_hull_meV_per_atom": 0, "magnetic_order": "none"}, "notes_on_the_results": {"notes": ["Aligned by the mean electrostatic potential, HSE06's valence-band top lies 0.32 eV below r²SCAN+rVV10's, and its conduction-band bottom 0.25 eV above r²SCAN+rVV10's, whose gap is 2.12 eV with the supercell's settings. Unless it is said below, a deep level stays put while those edges move, so its depth changes by that edge's shift.", "At a charge of +2, it has 3 Se at 2.40 Å, where Ge had 4 Se at 2.37 Å (of which 1 Se is now 2.93 Å away), and one Se atom has moved 0.8 Å away from the defect's site, and two Se have formed a bond of 2.47 Å. At a charge of +1, with one unpaired electron and 82% of the atoms' spin on five Se, it has 4 Se at 2.44 to 2.61 Å, where Ge had 4 Se at 2.37 Å. At a charge of 0, it has 4 Se at 2.49 to 2.57 Å, where Ge had 4 Se at 2.37 Å. At a charge of −1, with one unpaired electron and 68% of the atoms' spin on two Se, it has 3 Se at 2.49 to 2.57 Å, where Ge had 4 Se at 2.37 Å (of which 1 Se is now 3.23 Å away), and lies 0.4 Å off the site. At a charge of −2, it has 3 Se at 2.56 Å, where Ge had 4 Se at 2.37 Å (of which 1 Se is now 3.68 Å away), and lies 0.7 Å off the site.", "At a charge of +1 the defect can capture an electron from the conduction-band bottom, which frees 1.80 eV. The atoms then move, by 5.6 amu^½ Å in mass-weighted distance, and give 0.49 eV to phonons, so the emission peaks at 1.31 eV. Of that relaxation, 0.15 eV is the correction for the cell's size, mostly for the ions' polarisation beyond it. The motion and its forces are only those within the cell. By the forces that set off that motion, the phonons' mean energy is 16 meV, and so the Huang–Rhys factor is 31. That makes the band 0.21 eV wide at half its height in the cold, and 0.38 eV at 300 K. The two states' parabolas cross 0.88 eV up, which is the classical barrier to capture without light. Any error in HSE06's gap passes into these energies. Stiff modes rule the phonons' mean energy, so the Huang–Rhys factor is a lower bound. In our tests in GaN, this method's emission peaks were 0.15 to 0.9 eV too low.", "The charges +1 and −1 are stable by 0.04 eV at most, which is within this method's error, so they may not all be stable. Only the nearest neighbours are listed, so longer bonds may be left out. HSE06 often makes so wide a gap too narrow, by a few tenths of an eV or, in the widest, by over 2 eV, so levels may lie further from one edge or both than is given, and one just inside the true gap may be missed. The edges' error also passes into the formation energies of charged states, and of those with a shallow or localised carrier."]}, "run_times": {"this_property": ["Our DFT code, r²SCAN single point, 2 runs (14 atoms): 21 s (32 k-points) and 46 s (96 k-points) on 4 vCPUs (Intel Xeon Platinum 8488C).", "Our DFT code, r²SCAN single point with band energies (14 atoms, 32 k-points, bands at 54 k-points): 19 s on 16 vCPUs (AMD EPYC).", "Our DFT code, r²SCAN single point with band energies, 2 runs (14 atoms): 19 s (32 k-points, bands at 8 k-points) and 31 s (63 k-points, bands at 4 k-points) on 4 vCPUs (AMD EPYC).", "Our DFT code, HSE06 single point with band energies (14 atoms, 32 k-points, bands at 1 k-point): 2.8 min on 16 vCPUs (AMD EPYC).", "Our DFT code, r²SCAN DFPT Γ-point phonons, permittivity and Born charges with their ground state (14 atoms, 48 k-points, further k-points of its own for the field's response): 1.7 min on 16 vCPUs (AMD EPYC).", "pydefect, finite-size charge corrections, 19 runs: 1 to 3 s each on 4 vCPUs, summing to 38 s.", "Its runs, timed or not, include those on the perfect crystal, and any on an element, but not those behind its hull of competing phases."]}}